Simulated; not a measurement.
{"formula": "SrGeO3", "space_group": "P2_1/c", "property": "effective masses", "method": {"name": "r²SCAN without spin–orbit coupling or phonons, as the bare bands' conductivity masses, averaged over each edge's carriers at 300 K", "program": "The DFT code and BoltzTraP2 26.3.1", "known_error": "We have no test on bands as narrow as its holes', whose masses depend strongly on the functional, and whose real carriers often hop as small polarons, while in our tests the electrons' masses of 12 semiconductors were 8% off HSE06's."}, "notes": ["A carrier's mass is the harmonic mean over directions.", "The distance to the next band is the least at one k-point, among the states within 0.1 eV of the edge.", "The remaining notes are on the crystal's structure and ground state.", "The gap in r²SCAN is typically 20 to 30% too narrow, by our tests."], "caution": "Some of these results are doubtful; see the notes after them.", "values": {"electron_mass_mₑ": 0.43, "electron_masses_by_direction_mₑ": {"at 9° from [10−1]": 0.41, "at 16° from [101]": 0.44, "along b": 0.45}, "electron_density_of_states_mass_mₑ": 0.42, "effective_density_of_conduction_states_at_300_K_per_cm3": 6.9e+18, "conduction_bottom_at": "Γ", "distance_to_the_next_conduction_band_eV": 1.71, "hole_mass_mₑ": 11, "hole_masses_by_direction_mₑ": {"at 5° from the normal to the ab plane": 10, "along b": 11, "at 5° from a": 13}, "hole_density_of_states_mass_mₑ": 19, "effective_density_of_valence_states_at_300_K_per_cm3": 2e+21, "valence_top_at": "Γ", "distance_to_the_next_valence_band_eV": 0.0}, "structure": {"cell": {"a": 5.76, "b": 7.139, "c": 8.51, "beta": 122.1}, "sites": [["Sr", "4e", 0.1203, 0.0724, 0.3681], ["Ge", "4e", 0.3776, 0.581, 0.5852], ["O", "4e", 0.1057, 0.7317, 0.4599], ["O", "4e", 0.3066, 0.1094, 0.917], ["O", "4e", 0.4721, 0.5191, 0.805]], "relaxed_in": "r²SCAN", "starting_structure": "a calculated one from the Open Quantum Materials Database"}, "ground_state": {"method": "r²SCAN", "program": "dft", "energy_above_hull_meV_per_atom": 91, "magnetic_order": "none"}, "notes_on_the_results": {"notes": ["A check of the slopes at some points suggests that the interpolation makes the holes about 9% too heavy.", "The remaining notes are on the crystal's structure and ground state.", "The crystal lies 91 meV per atom above another structure of this formula, a measured one (COD 1530475) in space group P-1."]}, "run_times": {"this_property": ["r²SCAN single point with band energies, 6 runs (20 atoms, 36 k-points): from 9 s (bands at 55 k-points) to 36 s (bands at 320 k-points) on 16 vCPUs, summing to 1.8 min.", "BoltzTraP2, band interpolation and Boltzmann transport (20 atoms, 8 bands, 624 irreducible k-points): 24 s on 4 vCPUs (AMD EPYC).", "Together these used 30 vCPU-minutes."]}}